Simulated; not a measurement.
{"reaction": "SnH3(CF3) → SnH2(CF3) + H", "what": "Loss of H from trihydrido(trifluoromethyl)tin as a radical, in the gas", "ligands": {"CF3": "trifluoromethyl"}, "about": "Each species is calculated as one uncharged molecule in vacuum, in its lowest form found, whatever its form in a real solid, liquid or vapour. Molecules are chosen to fill series, and some have never been made.", "series": ["Loss of H from MH3(CF3) as a radical, in the gas", "Loss of X from Sn(CF3)X3 as a radical, in the gas", "Loss of H from SnH3Z as a radical, in the gas"], "method": {"program": "The DFT code, in Gaussian basis sets, with all electrons and scalar relativity (X2C).", "structures": "Shapes, conformers and spins were searched with the learned potential OrbMol-v2. The lowest few of each spin were then relaxed in PBE0-D3(BJ), which also gave the harmonic vibrations. That used x2c-TZVPPall on C and H, and the energies' basis on other atoms.", "energies": "Single points on those structures, each with a search for lower electronic states, in x2c-TZVPPall (quadruple zeta from K on) with added diffuse functions, and with no counterpoise correction. Open shells are unrestricted, and so is a singlet where that lowers it. Each species has the spin that is lowest in ωB97M-V, which is the main method. ωB97M(2) is a double hybrid.", "CCSD(T)": "On restricted Hartree–Fock orbitals, in x2c-TZVPPall, plus MP2's change on going to x2c-QZVPPall with added diffuse functions. Hf to Hg instead have cc-pwCVTZ-PP and cc-pwCVQZ-PP, with core potentials. The valence is correlated, with any shells just under it, and the rest is frozen. It isn't extrapolated to a complete basis.", "thermal_terms": "An ideal gas at 1 bar, of rigid rotors with PBE0-D3(BJ)'s unscaled harmonic vibrations. The entropy of modes under about 100 cm⁻¹ is damped by Grimme's formula. Only one conformer counts, so entropies and free energies of floppy molecules are rough. All the methods share these terms, and the spin–orbit shift.", "charges_and_bond_orders": "Intrinsic charges and spin populations come from the DFT code's own form of intrinsic atomic orbitals, and bond orders are Wiberg–Mayer indices in similar orbitals.", "spin_orbit_coupling": "Its shift is that of self-consistent two-component PBE0, in a triple-zeta basis with spin–orbit core potentials on heavy atoms. A light degenerate radical has its first-order lowering instead, and a free F, Cl or Br atom has its hydride's shift plus that lowering (an atom's from the DFT code's built-in PBE atom)."}, "check_against_measurements": "On 36 measured main-group bond enthalpies (nearly all to H, halogens or alkyls, and none of them to Ga or In), ωB97M-V is off by a mean of 10 kJ/mol (3.1%), and passes the marks that were set beforehand. Its changes between like molecules are 18% off, and 40 of the 40 clear ones have the right sign. The other methods' mean errors are PBE0-D3(BJ) 4.7% on 39, r²SCAN-D4 5.4% on 39, ωB97M(2) 3.3%, CCSD(T) 3.3% on 38. Cases that the two ωB97M functionals were probably fitted to don't count for those.", "check_of_the_search": "Of 139 random reactions that were searched again, with 2.5 times the effort and other random starts, 0 of 263 species and 2 of 32 saddles came out over 4 kJ/mol lower. The largest fall in a barrier was 41 kJ/mol (13%). The reaction enthalpies moved by a mean of 0.1 kJ/mol (0.04%). That leaves out 1 whose repeat hadn't ended.", "products_less_reactants": {"enthalpy_at_298_K_kJ_per_mol": {"ωB97M-V": 317.9, "PBE0-D3(BJ)": 306.8, "r²SCAN-D4": 306.4, "ωB97M(2)": 320.7, "CCSD(T)": 321.1}, "agreement": "The 5 values agree on its sign. They span 15 kJ/mol, or 5% of ωB97M-V's.", "its_parts_kJ_per_mol": {"ωB97M-V electronic energy": 333.7, "spin–orbit shift": -0.3, "PBE0-D3(BJ) zero-point energy": -21.0, "heating to 298 K": 5.5}, "PBE0-D3(BJ)_entropy_at_298_K_J_per_mol_K": 126, "ωB97M-V_Gibbs_energy_at_1_bar_kJ_per_mol": {"298 K": 280, "500 K": 254, "700 K": 228}, "D3(BJ)_dispersion's_part_of_PBE0's_value_kJ_per_mol": 1.2}, "the_broken_bond_in_PBE0-D3(BJ)": {"ligand": "H", "distances_Å": {"Sn–H": 1.701}, "bond_order": 0.95, "relaxed_force_constant_N_per_m": 227, "ligand's_intrinsic_charge_e": -0.12, "ligand's_Bader_charge_e": -0.32, "electronic_energy_to_part_the_unrelaxed_fragments_kJ_per_mol": 322, "their_relaxation_afterwards_kJ_per_mol": {"the rest": -1, "the ligand": 0}}, "ceilings_on_the_rate": {"method": "A rough ceiling, as no path was searched: the equilibrium constant, times the rate at which the two products would rejoin if every collision of hard spheres 5 Å across did so, and at most kT/h. A barrier to rejoining, a change of spin or the need to line up makes the real rate lower, perhaps by powers of ten. It's the forward rate alone, in the high-pressure limit, so a small molecule at a reactor's pressure can be far slower, and a surface far faster. The rates aren't checked against measurements, and an error of 10 kJ/mol changes one 8-fold at 300 °C. The methods share their entropies, whose error can be tenfold too, and isn't in the spread.", "200 °C": {"log10_of_the_rate_per_s": {"ωB97M-V": -17.9, "PBE0-D3(BJ)": -16.6, "r²SCAN-D4": -16.6, "ωB97M(2)": -18.2, "CCSD(T)": -18.2}, "spread_across_methods_in_powers_of_ten": 1.6, "in_ωB97M-V": {"set_by": "the products' parting", "ΔH_kJ_per_mol": 320, "log10_of_the_prefactor_of_exp(−ΔH/RT)_per_s": 17.4}}, "300 °C": {"log10_of_the_rate_per_s": {"ωB97M-V": -11.7, "PBE0-D3(BJ)": -10.7, "r²SCAN-D4": -10.7, "ωB97M(2)": -12.0, "CCSD(T)": -12.0}, "spread_across_methods_in_powers_of_ten": 1.3, "in_ωB97M-V": {"set_by": "the products' parting", "ΔH_kJ_per_mol": 321, "log10_of_the_prefactor_of_exp(−ΔH/RT)_per_s": 17.5}}, "400 °C": {"log10_of_the_rate_per_s": {"ωB97M-V": -7.4, "PBE0-D3(BJ)": -6.6, "r²SCAN-D4": -6.5, "ωB97M(2)": -7.6, "CCSD(T)": -7.7}, "spread_across_methods_in_powers_of_ten": 1.1, "in_ωB97M-V": {"set_by": "the products' parting", "ΔH_kJ_per_mol": 321, "log10_of_the_prefactor_of_exp(−ΔH/RT)_per_s": 17.5}}}, "species": [{"species": "SnH3(CF3)", "name": "trihydrido(trifluoromethyl)tin", "formula": "CH3F3Sn", "spin": "singlet", "starts_relaxed": {"by the learned potential": 16, "by DFT, until clearly higher": 3}, "in_PBE0-D3(BJ)": {"bonds_to_the_centre": [{"ligand": "H", "count": 3, "distances_Å": {"Sn–H": 1.701}, "bond_order": 0.95, "relaxed_force_constant_N_per_m": 227, "ligand's_intrinsic_charge_e": -0.12}, {"ligand": "CF3", "count": 1, "distances_Å": {"Sn–C": 2.206}, "bond_order": 0.81, "relaxed_force_constant_N_per_m": 192, "ligand's_intrinsic_charge_e": -0.29}], "angles_degrees": {"C–Sn–H": [107], "H–Sn–H": [112]}, "centre's_charge_e": {"intrinsic": 0.67, "Bader": 1.45}, "dipole_moment_D": 2.39, "highest_filled_level_eV": -8.89, "orbital_gap_eV": 8.44, "zero_point_energy_kJ_per_mol": 88.2, "entropy_at_298_K_J_per_mol_K": 340, "strongest_harmonic_infrared_bands_[cm⁻¹,km/mol]": [[663, 187], [710, 83], [1119, 418], [1165, 268], [1979, 279]], "atoms_Å": "Sn 0.000 0.000 0.000; H -1.448 -0.859 0.240; H 1.187 -0.424 1.142; H 0.570 -0.146 -1.595; F 0.620 2.917 0.155; C -0.462 2.134 0.320; F -0.925 2.371 1.561; F -1.399 2.583 -0.535"}}, {"species": "SnH2(CF3)", "name": "dihydrido(trifluoromethyl)tin", "formula": "CH2F3Sn", "spin": "doublet", "⟨S²⟩_in_ωB97M-V": 0.751, "starts_relaxed": {"by the learned potential": 24, "by DFT, until clearly higher": 5}, "in_PBE0-D3(BJ)": {"bonds_to_the_centre": [{"ligand": "H", "count": 2, "distances_Å": {"Sn–H": 1.717}, "bond_order": 0.95, "relaxed_force_constant_N_per_m": 208, "ligand's_intrinsic_charge_e": -0.12}, {"ligand": "CF3", "count": 1, "distances_Å": {"Sn–C": 2.225}, "bond_order": 0.81, "relaxed_force_constant_N_per_m": 176, "ligand's_intrinsic_charge_e": -0.28}], "angles_degrees": {"C–Sn–H": [106], "H–Sn–H": [111]}, "centre's_charge_e": {"intrinsic": 0.52, "Bader": 1.1}, "centre's_intrinsic_spin_population": 0.88, "dipole_moment_D": 2.33, "highest_filled_level_eV": -6.74, "orbital_gap_eV": 3.08, "zero_point_energy_kJ_per_mol": 67.2, "entropy_at_298_K_J_per_mol_K": 352, "strongest_harmonic_infrared_bands_[cm⁻¹,km/mol]": [[668, 92], [1114, 213], [1127, 198], [1141, 335], [1909, 191]], "atoms_Å": "Sn 0.000 0.000 0.000; H 1.563 -0.174 0.690; H -0.769 1.437 0.540; F -0.712 -2.883 0.441; C -1.219 -1.687 0.785; F -1.286 -1.666 2.130; F -2.483 -1.654 0.334"}}, {"species": "H", "name": "hydrogen atom", "formula": "H", "smiles": "[H]", "spin": "doublet", "⟨S²⟩_in_ωB97M-V": 0.75}], "run_times": ["search over shapes, conformers and spins, with the learned potential OrbMol-v2, 2 runs (7 to 8 atoms): 42 to 51 s each on 4 vCPUs (AMD EPYC).", "PBE0-D3(BJ) relaxations and vibrations, in the DFT code, 3 runs (1 to 8 atoms): 4 to 610 s each on 4 vCPUs (AMD EPYC, Intel Xeon).", "single points in four functionals, with PBE0's charges and bond orders, in the DFT code, 3 runs (1 to 8 atoms): 7 to 82 s each on 4 vCPUs (AMD EPYC, Intel Xeon).", "PBE0 single points without and with spin–orbit coupling, in the DFT code, 3 runs (1 to 8 atoms): 3 to 26 s each on 4 vCPUs (AMD EPYC).", "CCSD(T) in a triple-zeta basis, and MP2 in a quadruple-zeta one, in the DFT code, 2 runs (7 to 8 atoms): 53 to 175 s each on 8 vCPUs (AMD EPYC).", "CCSD(T) in a triple-zeta basis, and MP2 in a quadruple-zeta one, in the DFT code (1 atoms): 2 s on 4 vCPUs (AMD EPYC).", "PBE0-D3(BJ) single points of the two unrelaxed fragments, in the DFT code (7 atoms): 8 s on 4 vCPUs (AMD EPYC)."]}